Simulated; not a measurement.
{"formula": "ZnMn(CO3)2", "space_group": "R-3", "property": "magnetic ground state among collinear orders", "method": {"name": "r²SCAN+U (U = 1.7 eV on Mn)", "program": "dft", "known_error": "On oxides and halides with a U in our tests, it told rightly whether a magnet has a net moment or is an antiferromagnet in 158 of 184, missed measured ordered moments by 0.3 μB on average, and gave an order to 10 of 11 that really have none. Its competing phases and elements may have used one too. Put on one zero, their energies agreed within 0.13 meV per atom in nine of ten, but about one magnetic run in fifty ended in another state."}, "notes": ["The moments are spins alone, and a site's is that within a sphere whose radius is about 0.4 of its atom's shortest bond.", "In our tests on oxides of divalent Mn or Ni, the gap in r²SCAN with a U was mostly too narrow, by up to 1.8 eV.", "The nearest spins form triangles, whose three spins can't all be opposed. So a non-collinear order, which this search leaves out, may be lower."], "caution": "Some of these results are doubtful; see the notes after them.", "values": {"magnetic_order": "antiferromagnetic", "kind_of_order_is_decided_in_this_method": true, "net_moment_μB_per_formula_unit": 0.0, "site_moments_μB": {"Mn": [4.31, -4.31]}, "list_of_orders": [{"order": "the ground state's order (spins opposed in 2/3 of the Mn–Mn pairs at 4.71 Å and 1/3 at 5.78 Å)", "energy_meV_per_magnetic_atom": -1.0}, {"order": "spins opposed in 2/3 of the Mn–Mn pairs at 4.71 Å and 2/3 at 5.78 Å", "energy_meV_per_magnetic_atom": -0.9}, {"order": "spins opposed in none of the Mn–Mn pairs at 4.71 Å and all at 5.78 Å", "energy_meV_per_magnetic_atom": -0.1}, {"order": "parallel spins", "energy_meV_per_magnetic_atom": 0}]}, "structure": {"cell": {"a": 4.715, "c": 15.313}, "sites": [["Zn", "3a", 0, 0, 0], ["Mn", "3b", 0, 0, 0.5], ["C", "6c", 0, 0, 0.2531], ["O", "18f", 0.009, 0.2771, 0.7475]], "relaxed_in": "r²SCAN+U (U = 1.7 eV on Mn)", "starting_structure": "a calculated one from the Alexandria database"}, "ground_state": {"method": "r²SCAN+U", "program": "dft", "energy_above_hull_meV_per_atom": 1}, "notes_on_the_results": {"notes": ["By their coarse meshes of k-points, the list's energies can be several meV off.", "Spins are opposed in 2/3 of the Mn–Mn pairs at 4.71 Å and in 1/3 at 5.78 Å. The spins form alternating (101) layers, 3.9 Å apart.", "This is the lowest state found from four collinear starts. The list's distances and energies, per Mn, are from rougher runs with fewer k-points, on the structure relaxed from parallel spins. With the full k-points, and relaxed only where that promised a gain, this state lies 1.0 meV per Mn below parallel spins. Relaxing this order promised next to no gain, so its structure is the one to which the parallel start relaxed."]}}